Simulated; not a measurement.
{"formula": "CaCu6Ge2", "space_group": "P4/mmm", "property": "optical response and colour of a metal", "method": {"name": "r²SCAN", "program": "dft", "known_error": "In our tests on 21 metals, its reflectance near 633 nm missed the measured one by 4 percentage points in the median, but by 19 to 28 in copper, TiN and AuAl₂, and in an earlier test by 38 in VN."}, "notes": ["The spectrum is that of independent particles, without local fields or spin–orbit coupling. The free electrons' damping isn't calculated, but taken as 0.1 eV. The transitions between bands are smeared by 0.1 eV, and their lifetimes, which would smooth peaks and dips, are left out.", "A reflectance is a flat surface's at normal incidence, and the colour is that of its mirror reflection in daylight. They and ε are means over polarisations. The film is free-standing and has that mean ε, and the sunlight is AM1.5G. The sphere is far smaller than the wavelength, and a value for a range is a mean over photon energy.", "r²SCAN puts the filled d bands of Cu too high, so any transitions from them begin too low, in a true metal by some tenths of an eV.", "The lowest plasmon is taken as the first energy at which ε₁ rises through zero with an ε₂ under 2, or under 5 if that zero is sharp. The strongest peak of energy loss can lie far higher. Over 8 eV ε₁ often grazes zero, so the plasmon can be many eV wide, and another zero could have counted. Its energy hasn't been tested against measurement."], "structure": {"cell": {"a": 4.101, "c": 7.878}, "sites": [["Ca", "1a", 0, 0, 0], ["Cu", "1b", 0, 0, 0.5], ["Cu", "1d", 0.5, 0.5, 0.5], ["Cu", "4i", 0, 0.5, 0.322], ["Ge", "2h", 0.5, 0.5, 0.1595]], "relaxed_in": "r²SCAN", "starting_structure": "a calculated one from the Alexandria database"}, "values": {"unscreened_plasma_energy_of_free_electrons_eV": 5.71, "least_unscreened_plasma_energy_over_polarisations_eV": 5.13, "polarisation_of_plasmon_and_onset": "across c", "lowest_plasmon_eV": 14.64, "interband_onset_eV": null, "reflectance_percent": {"450 nm": 56, "550 nm": 58, "633 nm": 61, "650 nm": 61}, "permittivity_at_633_nm": {"ε1": -7.2, "ε2": 14}, "interband_ε2": {"0.5 eV": 41, "0.75 eV": 52, "1 eV": 37, "1.25 eV": 27, "1.5 eV": 17, "2 eV": 14, "3 eV": 7.8, "5 eV": 6.4}, "plasmonic_quality_−ε1/ε2_at_633_nm": 0.51, "colour_CIELAB": {"L*": 81, "a*": 2, "b*": 3, "C*": 4}, "sunlight_absorbed_by_an_opaque_piece_percent": 34, "daylight_through_a_10_nm_film_percent": 32, "width_of_hyperbolic_range_eV": 0.0, "absorption_of_a_small_sphere_in_water_um2_per_um3": {"400 to 700 nm": 22, "700 to 1350 nm": 5.8}, "mean_interband_ε2_from_800_to_2500_nm": 35}, "ground_state": {"method": "r²SCAN", "program": "dft", "energy_above_hull_meV_per_atom": 48, "magnetic_order": "none"}, "notes_on_the_results": {"notes": ["The free electrons' plasma energy is 5.71 eV (6.0 across c and 5.1 along c). The plasmon is given for light polarised across c, where the crystal conducts best. That polarisation's ε₁ first rises through zero at 3.20 eV, but with an ε₂ of 8.5 that is too damped to count as a plasmon. The lowest zero that is sharp, or has little loss, is the plasmon at 14.64 eV.", "For light polarised across c, the ε₂ of the transitions between bands is already over 1 at 0.3 eV, the lowest energy that is looked at, so no onset is given. A clear window, in which it stays under 1 just above the plasmon, is looked for only where the plasmon lies under 5 eV.", "At 633 nm, by axis, ε is −2.1 + 15i across c and −17 + 12i along c. Depending on the polarisation, it reflects 52% across c and 78% along c, a contrast of 26 points.", "The absorption of a small sphere of it in water has no strong, clear peak between 0.5 and 5 eV, but rises to 70 μm² per μm³ by 5 eV. The sphere's plasmon needs ε₁ near −3.5 and a small ε₂.", "From 0.59 eV to 0.74 eV, ε₁ is negative for one polarisation and positive for another, and that is the widest of several such stretches. But to count as hyperbolic it has to be larger in size than ε₂ in both, and no such range is 0.05 eV wide. Within that stretch it comes nearest at 0.66 eV, where ε is −68 + 36i across c and 11 + 100i along c."]}, "run_times": {"this_property": ["r²SCAN single point with independent-particle optics (9 atoms, 432 k-points, 125 bands, k·p interpolation between the k-points): 1.9 min on 4 vCPUs (AMD EPYC)."]}}